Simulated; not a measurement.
{"formula": "Ba8Y4CuW3O24", "space_group": "I4/mmm", "property": "lattice thermal conductivity", "of": {"temperature_K": 300}, "method": {"name": "harmonic phonons by finite displacements in r²SCAN", "program": "Our DFT code for the forces and phonopy 4.13 for the interpolation, with our own scripts for the force constants and sums", "known_error": "In our tests of r²SCAN, 11 of 136 crystals with a measured structure had an imaginary mode, and in 7 crystals whose lowest mode was at 20i to 73i cm⁻¹, VASP's lay within 9 cm⁻¹ of it."}, "notes": ["Its magnetic state has less symmetry than its space group, as has any distortion that comes with it, which can split modes, and where it makes two kinds of one named point, the softer is listed.", "The values leave out spin–orbit coupling.", "The remaining notes are on the crystal's structure and ground state.", "r²SCAN binds monovalent Cu in oxides too weakly against divalent Cu and the metal, by about 0.1 eV for each Cu atom in our test against measurement. So it makes Cu₂O unstable against CuO and Cu, though the real one is stable.", "r²SCAN can choose the wrong magnetic order, or give one to a crystal that really has none."], "caution": "Some of these results are doubtful; see the notes after them.", "structure": {"cell": {"a": 8.372, "c": 17.082}, "sites": [["Ba", "16m", 0.2319, 0.2319, 0.1183], ["Y", "4c", 0, 0.5, 0], ["Y", "4e", 0, 0, 0.2579], ["Cu", "2a", 0, 0, 0], ["W", "2b", 0, 0, 0.5], ["W", "4d", 0, 0.5, 0.25], ["O", "4e", 0, 0, 0.1352], ["O", "4e", 0, 0, 0.3888], ["O", "8g", 0, 0.5, 0.1355], ["O", "8i", 0.2424, 0, 0], ["O", "8j", 0.2692, 0.5, 0], ["O", "16n", 0, 0.2712, 0.2537]], "relaxed_in": "r²SCAN", "starting_structure": "a calculated one from the Materials Project"}, "values": {"conductivity_W_per_m_K": null}, "ground_state": {"method": "r²SCAN", "program": "our DFT code", "energy_above_hull_meV_per_atom": 23, "magnetic_order": "antiferromagnetic"}, "notes_on_the_results": {"notes": ["No conductivity was calculated, since the Boltzmann equation needs every phonon to be real.", "There are imaginary modes at 3 of the 5 wavevectors that were calculated. The lowest calculated mode is 57i cm⁻¹ at Γ. It has 100% of its kinetic energy on O, and moves the atoms mostly perpendicular to c. O moves furthest. So the crystal would distort at 0 K, unless zero-point motion prevents it. Heat can make such a structure stable, which harmonic phonons can't show.", "The remaining notes are on the crystal's structure and ground state.", "Without a U, the gap in r²SCAN of a compound with moments on an open d shell can be several times too narrow."]}, "run_times": {"this_property": ["Our DFT code, r²SCAN single point, 150 runs (spin-polarised): from 2.7 min (80 atoms, 4×4×4 k-mesh) to 21 min (160 atoms, 32 k-points) on 16 vCPUs, summing to 27 h.", "Our DFT code, r²SCAN single point, 9 runs (160 atoms, 32 k-points, spin-polarised): 5.1 to 8.9 min each on 32 vCPUs (AMD EPYC), summing to 69 min.", "Our DFT code, PBEsol+U single point, 3 runs (80 atoms, spin-polarised): from 25 s (8 k-points) to 41 s (48 k-points) on 16 vCPUs (AMD EPYC), summing to 96 s.", "Our DFT code, PBEsol+U search for the lowest filling of the orbitals (80 atoms, 4 k-points, spin-polarised, light settings): 3.4 min on 16 vCPUs (AMD EPYC).", "Our DFT code, PBEsol+U relaxation (80 atoms, 8 k-points, spin-polarised, 7 steps): 60 s on 16 vCPUs (AMD EPYC).", "Our DFT code, PBEsol+U single point with band energies, 3 runs (80 atoms, 48 k-points, spin-polarised): from 86 s to 2.2 min (both of those: bands at 27 k-points) on 16 vCPUs (AMD EPYC), summing to 5.3 min.", "Our DFT code, PBEsol+U DFPT permittivity and Born charges with their ground state (80 atoms, 16 k-points, further k-points of its own for the field's response, spin-polarised): 5.2 min on 16 vCPUs (AMD EPYC).", "phonopy, phonon spectrum and thermal properties from given force constants (40 atoms): 21 s on 4 vCPUs (Intel Xeon).", "phonopy, phonon density of states from given force constants (40 atoms): 3 s on 4 vCPUs (Intel Xeon).", "Together these used 481 vCPU-hours."]}}